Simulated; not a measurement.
{"formula": "Bi2Te2S", "space_group": "P2_1/m", "property": "refractive index and optical absorption", "method": {"name": "r²SCAN+rVV10 by independent particles, moved to HSE06's gap, without excitons, local fields, phonons or spin–orbit coupling", "program": "dft", "known_error": "In our test on PbTe, whose gap spin–orbit coupling nearly closes, this method falsely made it a solar cell of 28% efficiency."}, "notes": ["If p, d or f levels of Bi and Te form a band edge, spin–orbit coupling mixes them, which can shrink the spread between polarisations.", "The onsets share the error of HSE06's gap. In our tests on 56 compounds of Tl, Pb or Bi, HSE06 without spin–orbit coupling missed the measured gap by 0.5 eV on average, and was usually too wide.", "Coordinates of k are in the reciprocal axes of the conventional cell.", "The remaining notes are on the crystal's structure and ground state.", "The ground state's two gaps alone don't show whether spin–orbit coupling has inverted the bands.", "Without spin–orbit coupling, the gap in r²SCAN+rVV10 of a compound of Pb, Bi or Po can be far wider than the real one, as it is in PbTe and Bi₂Te₃.", "With spin–orbit coupling a gap in r²SCAN+rVV10 is usually too narrow, unless the bands are inverted, so it needn't be nearer the real one than the gap without."], "caution": "Some of these results are doubtful; see the notes after them.", "values": {"refractive_index_at_long_wavelengths": 4.74, "electronic_permittivity": 22.4, "refractive_index_at_589_nm": 4.0, "refractive_index_at_589_nm_by_polarisation": {"along a": 3.19, "along b": 4.63, "perpendicular to the ab plane": 5.25}, "birefringence_at_long_wavelengths": 1.664, "birefringence_at_589_nm": 2.065, "abbe_number": null, "onset_of_direct_absorption_at_1_per_μm_eV": 0.96, "onset_above_band_gap_eV": 0.36, "onset_of_direct_absorption_at_10_per_μm_eV": 1.12, "direct_absorption_at_589_nm_per_μm": 51, "efficiency_of_an_ideal_solar_cell_0.5_μm_thick_by_direct_absorption_percent": 15.3}, "structure": {"cell": {"a": 6.237, "b": 4.355, "c": 12.187, "beta": 101.94}, "sites": [["Bi", "2e", 0.0998, 0.25, 0.1448], ["Bi", "2e", 0.2817, 0.25, 0.5925], ["Te", "2e", 0.6317, 0.25, 0.2312], ["Te", "2e", 0.8039, 0.25, 0.6124], ["S", "2e", 0.7722, 0.25, 0.9571]], "relaxed_in": "r²SCAN+rVV10", "starting_structure": "a calculated one from the Alexandria database"}, "ground_state": {"method": "r²SCAN+rVV10", "program": "dft", "energy_above_hull_meV_per_atom": 95, "magnetic_order": "none"}, "notes_on_the_results": {"notes": ["Spin–orbit coupling takes much of HSE06's gap, so this spectrum, which lacks it, may be far from the real one.", "Every transition is moved up by 0.21 eV, which makes the least direct gap 0.94 eV, as in HSE06. The band gap in HSE06 is 0.60 eV, and without phonons nothing is absorbed between the two.", "The transition across r²SCAN+rVV10's least direct gap, at a point near k = (0.5, 0.44, 0), is allowed: its Kane energy 2|p|²/m is 1.13 eV, as a mean over polarisations.", "Some polarisation reaches 1 per μm at 0.94 eV, and at 1.14 eV all of them do, a spread of 0.20 eV. The first polarisation lies nearly perpendicular to the bc plane and the last along b, 90° apart.", "Up to 8 eV, the mean ε₂, smoothed, has peaks of 31 at 1.6 eV and 28 at 2.8 eV.", "Light of 589 nm lies above the direct gap, so the index there is the real part of a complex one, which we haven't tested and which can change fast with the wavelength. The mean index rises by 0.2772 from 656 to 486 nm, for an Abbe number of 10.8, which doesn't count, since the crystal absorbs at or near those wavelengths.", "Sunlight (AM1.5G) offers 62.0 mA/cm² above the band gap of 0.60 eV, of which a film 500 nm thick on a mirror, with no reflection at its front, absorbs 50.3 by direct transitions. With only the radiative loss of a perfect absorber with that gap, a film's efficiency would be 15.3%.", "Spin–orbit coupling, which is left out, narrows the least direct gap by 0.57 eV, and may move the onsets by as much. A solar cell's efficiency could be far from this one.", "Spin–orbit coupling may invert these bands, which would make this spectrum's edge false.", "The remaining notes are on the crystal's structure and ground state.", "Started from a learned potential's guess instead, DFT relaxes the crystal into another form, with space group P2_1/m and 34.35 Å³ per atom, which is 41 meV per atom lower.", "The crystal lies 95 meV per atom above another structure of this formula, a measured one (COD 9012420) in space group R-3m."]}, "run_times": {"this_property": ["HSE06 single point with band energies (10 atoms, 50 k-points, bands at 12 k-points): 31 s on 16 vCPUs (AMD EPYC).", "r²SCAN+rVV10 single point with independent-particle optics, 2 runs (10 atoms, 96 k-points): 24 s (1 k-point for the optics, 17 empty bands) and 13 min (57 empty bands) on 4 vCPUs (AMD EPYC).", "Together these used 62 vCPU-minutes."]}}